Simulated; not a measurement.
{"formula": "C2H12MoN6O4", "space_group": "P2_1/m", "property": "effective masses", "method": {"name": "r²SCAN+rVV10 without spin–orbit coupling or phonons, as the bare bands' conductivity masses, averaged over each edge's carriers at 300 K", "program": "The DFT code and BoltzTraP2 26.3.1"}, "notes": ["A carrier's mass is the harmonic mean over directions.", "The distance to the next band is the least at one k-point, among the states within 0.1 eV of the edge.", "Values are capped at 50 mₑ. A heavier mass is only rough, and the interpolation's noise can make it far too light.", "Coordinates of k are in the reciprocal axes of the conventional cell.", "The remaining notes are on the crystal's structure and ground state.", "In a crystal of molecules, the gap in r²SCAN+rVV10 was typically 35 to 45% narrower than by G₀W₀ in our tests."], "structure": {"cell": {"a": 6.451, "b": 7.039, "c": 10.303, "beta": 98.44}, "sites": [["Mo", "2e", 0.2301, 0.25, 0.24], ["C", "2e", 0.4197, 0.25, 0.8882], ["C", "2e", 0.8008, 0.25, 0.4981], ["O", "2e", 0.2467, 0.25, 0.4117], ["O", "2e", 0.4897, 0.25, 0.1999], ["O", "4f", 0.1004, 0.0409, 0.1768], ["N", "2e", 0.6265, 0.25, 0.8904], ["N", "2e", 0.8854, 0.25, 0.6238], ["N", "4f", 0.237, 0.5863, 0.5662], ["N", "4f", 0.3185, 0.0853, 0.8897], ["H", "4f", 0.1015, 0.6272, 0.3235], ["H", "4f", 0.1594, 0.0756, 0.8788], ["H", "4f", 0.2326, 0.0386, 0.5153], ["H", "4f", 0.2936, 0.6273, 0.1195], ["H", "4f", 0.3212, 0.5939, 0.657], ["H", "4f", 0.3965, 0.5379, 0.8774]], "relaxed_in": "r²SCAN+rVV10", "starting_structure": "a calculated one from the Materials Project"}, "values": {"electron_mass_mₑ": 16, "electron_masses_by_direction_mₑ": {"along b": 7.9, "at 7° from [101]": 23, "at 19° from [10−1]": "over 50"}, "electron_density_of_states_mass_mₑ": 17, "effective_density_of_conduction_states_at_300_K_per_cm3": 1.8e+21, "conduction_bottom_at": "near k = (0.5, 0.42, 0)", "distance_to_the_next_conduction_band_eV": 0.0, "hole_mass_mₑ": 4.5, "hole_masses_by_direction_mₑ": {"along b": 3.4, "at 9° from [10−1]": 4.2, "at 21° from the normal to the bc plane": 7.6}, "hole_density_of_states_mass_mₑ": 7.7, "effective_density_of_valence_states_at_300_K_per_cm3": 5.4e+20, "valence_top_at": "Γ", "distance_to_the_next_valence_band_eV": 0.0}, "ground_state": {"method": "r²SCAN+rVV10", "program": "dft", "energy_above_hull_meV_per_atom": 7, "magnetic_order": "none"}, "notes_on_the_results": {"notes": ["Electrons, whose edge lies at a point near k = (0.5, 0.42, 0): 7.94 mₑ along b, 22.6 at 7° from [101] and 85 at 19° from [10−1], with a harmonic mean of 16.5. Their density-of-states mass, with all bands and valleys, is 17.5 mₑ. At the edge's own wavevector, the next band lies 0.01 eV higher. Among the states within 0.1 eV of the edge, that vertical distance falls to zero."], "on_the_method": {"known_error": "We have no test on crystals of molecules or on bands as narrow as its electrons' and holes', whose masses depend strongly on the functional, and whose real carriers often hop as small polarons."}}, "run_times": {"this_property": ["r²SCAN+rVV10 single point with band energies, 6 runs (50 atoms, 24 k-points): from 7 s (bands at 2 k-points) to 37 s (bands at 320 k-points) on 16 vCPUs (AMD EPYC), summing to 2.5 min.", "BoltzTraP2, band interpolation and Boltzmann transport (50 atoms, 12 bands, 542 irreducible k-points): 4 s on 4 vCPUs (AMD EPYC).", "Together these used 41 vCPU-minutes."]}}